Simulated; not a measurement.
{"formula": "ErCoC", "space_group": "P4_2/mmc", "property": "plasma frequency and Fermi velocity", "method": {"name": "r²SCAN", "program": "Our DFT code and BoltzTraP2 26.3.1", "known_error": "In our tests on 28 metals, its plasma frequencies missed the measured ones by 13% in the median and were mostly too high, most of all in the magnets Fe and FeSn, at 1.7 and 2.6 times the measured."}, "notes": ["BoltzTraP2 interpolated the bands from 990 irreducible k-points. The sums over the Fermi surface are at 300 K, without spin–orbit coupling. The plasma frequency is Drude's, unscreened. All electrons are taken to have one mean free path λ, which isn't calculated. Correlations that make electrons heavier are left out.", "These are the figures of the magnetic order that is given, and can change much with that order.", "The remaining notes are on the crystal's structure and ground state.", "Er is calculated as trivalent, with its 4f electrons held in the core, so their moment and levels are left out. Its PAW file is pslibrary's, regenerated with an added f projector that was set by agreement with VASP.", "r²SCAN can give a metal moments that are too large, or that the real one lacks, and can choose the wrong order."], "caution": "Some of these results are doubtful; see the notes after them.", "structure": {"cell": {"a": 3.612, "c": 6.781}, "sites": [["Er", "2e", 0, 0, 0.25], ["Co", "2b", 0.5, 0.5, 0], ["C", "2c", 0, 0.5, 0]], "relaxed_in": "r²SCAN", "starting_structure": "a calculated one from the Materials Project"}, "values": {"plasma_frequency_eV": 1.03, "rms_fermi_velocity_1e5_m_per_s": 1.55, "resistivity_times_mean_free_path_1e-16_ohm_m2": 76.0, "lowest_plasma_frequency_eV": 0.92, "highest_plasma_frequency_eV": 1.07, "resistivity_times_mean_free_path_along_best_axis_1e-16_ohm_m2": 72.8, "resistivity_times_mean_free_path_along_worst_axis_1e-16_ohm_m2": 83.2}, "ground_state": {"method": "r²SCAN", "program": "our DFT code", "energy_above_hull_meV_per_atom": 0, "magnetic_order_without_4f_moments": "antiferromagnetic"}, "notes_on_the_results": {"notes": ["The plasma frequency is 1.07 eV in the ab plane and 0.92 along c, with a root mean square of 1.03. On their own k-mesh, these sums have 0.25 states per eV and atom at the Fermi level.", "The resistivity times λ is 72.8 × 10⁻¹⁶ Ω m² in the ab plane and 83.2 along c, with a harmonic mean of 76.0.", "In this method it has few carriers, whose number rests on a slight overlap of the bands, so these figures are only rough."]}, "run_times": {"this_property": ["Our DFT code, r²SCAN single point with band energies, 12 runs (24 atoms, 245 k-points, spin-polarised): from 23 s (bands at 27 k-points) to 1.8 min (bands at 320 k-points) on 16 vCPUs (AMD EPYC), summing to 14 min.", "BoltzTraP2, band interpolation and Boltzmann transport, 5 runs (24 atoms, 16 bands): from 3 s (27 irreducible k-points) to 11 s (990 irreducible k-points) on 4 vCPUs (Intel Xeon), summing to 27 s.", "Together these used 3.8 vCPU-hours."]}}